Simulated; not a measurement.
{"formula": "SrSnIrO6", "space_group": "P-31c", "property": "altermagnetism and spin splitting", "method": {"name": "r²SCAN", "program": "dft", "known_error": "Its classing of a given order agreed with a second analysis for all 137 antiferromagnets in our tests, so it is as sure as the calculated order and structure."}, "notes": ["These values belong to the calculated collinear order, which may well not be the real one, and another order would have others.", "The values leave out spin–orbit coupling.", "The remaining notes are on the crystal's structure and ground state.", "The magnetic orders were compared without spin–orbit coupling, which is strong on Ir, and can change which is lowest.", "r²SCAN can choose the wrong magnetic order, or give one to a crystal that really has none."], "caution": "The crystal's structure or ground state is in some doubt; see the notes after the results.", "structure": {"cell": {"a": 5.324, "c": 10.636}, "sites": [["Sr", "2b", 0, 0, 0], ["Sn", "2c", "1/3", "2/3", 0.25], ["Ir", "2d", "2/3", "1/3", 0.25], ["O", "12i", 0.0195, 0.3833, 0.6477]], "relaxed_in": "r²SCAN", "starting_structure": "a calculated one from the Alexandria database"}, "values": {"is_altermagnet": false, "largest_spin_moment_within_a_sphere_μB": 1.12}, "ground_state": {"method": "r²SCAN", "program": "dft", "energy_above_hull_meV_per_atom": 29, "magnetic_order": "antiferromagnetic", "kind_of_order_is_decided_in_this_method": false}, "notes_on_the_results": {"notes": ["In the calculated order, spins are opposed in 2/3 of the Ir–Ir pairs at 5.32 Å and in 1/3 at 6.14 Å. The real crystal's pattern can be another.", "It isn't an altermagnet, since a translation takes one spin's atoms to the other's, which makes the two spins' bands the same at every k-point. None of the orders that were searched is one.", "The remaining notes are on the crystal's structure and ground state.", "The magnetic order is undecided, since the states that were compared may fill their orbitals differently.", "Without a U, the gap in r²SCAN of a compound with moments on an open d shell can be several times too narrow."]}}